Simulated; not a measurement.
{"material": "amorphous SiO₂/largely crystalline HfO₂ with an oxide layer of 75% Nb and 25% Ac", "family": "dipole layers between amorphous silica and largely crystalline hafnia", "design": {"dopant": "Ac", "codopant": "Nb", "share": 75}, "added_cations_1e14_per_cm2": {"Ac": 1.81, "Nb": 5.44}, "method": "Learned potentials made this structure. NEP89 quenched the two films, and PET-MAD relaxed them, and then, with every mass set to 25 u, melted the middle of the stack at 5000 K, held it at 3200 K for 4.5 ps, cooled it to 1400 K in 9 ps and then to 100 K, and relaxed it. r²SCAN at 500 eV (PAW, Γ point, dipole correction) then relaxed it for up to 12 steps, towards 0.12 eV/Å. Atoms tagged 0 stayed where the potentials put them, and those tagged 2 moved as one body. The undoped stacks' and crystalline oxides' values were calculated beforehand in the DFT code, with the same PAW files. A threshold shift is the vacuum step of a blank, which is the same stack with a layer of HfO₂, less this stack's.", "check_against_measurements": "This method missed its check: for six elements, differences between mean shifts were 0.32 V off, where 0.25 was allowed and predicting no change gives 0.44. That supports a large change's direction, and not its size. The other quantities are unchecked. No measured shift was compared for Ac. No measured shift was compared for Nb.", "limits": "There is no silicon channel, gate metal or fixed charge, and the layer was put at the interface by hand. The potentials have no explicit long-range electrostatics. PET-MAD's energies favour large dipoles more than r²SCAN's do, so it probably exaggerates differences between layers. The slab's free faces can set its gap. The melt's height is fixed by an assumed volume for each oxide, which the added thickness mostly repeats.", "note": "This is one small glass. Its step scatters from glass to glass by 0.6 to 1.2 V, depending on the layer, so only the mean of many is a prediction. A state's shares are as the DFT code divides it among the atoms, and another division would give other shares.", "zero_of_the_shifts": "The blank only adds HfO₂ to HfO₂, which should shift nothing, yet its vacuum step lies 0.26 ± 0.05 V from that of the stack with no layer, for an unknown cause. So the zero of these shifts is unsure by about that much, and those from the blank were mostly more negative than the measured ones. This layer's mean shift is negative from the blank and positive from the stack with no layer, so the calculation doesn't show which way it moves a threshold.", "threshold_shift_of_all_cells_V": {"mean": -0.181, "standard_error": 0.074, "cells": 128, "mean_from_the_stack_with_no_layer": 0.084}, "r2SCAN": {"vacuum_step_hafnia_less_silica_eV": -0.905, "slab_gap_eV": 3.286, "highest_filled_state_shares": {"O": 0.94, "Si": 0.0, "Hf": 0.06, "Nb": 0.0, "Ac": 0.0}, "lowest_empty_state_shares": {"O": 0.34, "Si": 0.0, "Hf": 0.1, "Nb": 0.55, "Ac": 0.01}, "threshold_shift_V": -0.645, "largest_force_left_eV_per_angstrom": 0.095, "dopants": {"Ac": {"effective_coordination_number": 6.3, "oxygen_bond_angstrom": 2.54, "share_of_its_oxygens_on_Si": 0.36, "share_of_its_oxygens_on_Hf": 0.45}, "Nb": {"effective_coordination_number": 4.35, "oxygen_bond_angstrom": 1.896, "share_of_its_oxygens_on_Si": 0.23, "share_of_its_oxygens_on_Hf": 0.54}}, "Si_O_Si_bridges": 42, "oxygens_on_one_Si": 12, "O_O_bonds": 0}, "structure_from_the_learned_potentials": {"cell_angstrom": [10.5, 10.5, 30.0], "elements": "O O Si O O O O O O O Si O O O Si Si O O Si Si O O Si Si O O Si O Si Si O Si Si Si Si Si O Si Si O Si O Si O O O O O Si O O O O O O Si O O O O O O O Si O O Si O O O O O Hf O O Hf O O O O O Hf Hf Hf O Hf O O O O Hf O O O Hf O O Hf Hf O O O O O O O Hf O O O Hf Hf Hf O O O O O O O O Hf O O O Hf Hf Hf O Hf O Hf O O Hf O O O O Hf Hf Hf O O O Nb O O O O O Nb O O O Ac O O O Nb O O O O Nb Nb Ac O O Nb", "tags": "01011101001011010000100101111100011100000000010100001111011111011111100021121221221111222221221111221121121221112112212122112112122221121122122111111111111111111111111111", "positions_angstrom": [[8.918, 8.432, 8.449], [3.516, 0.086, 12.437], [9.775, 1.052, 7.215], [7.942, 10.154, 10.15], [9.446, 8.215, 11.069], [5.701, 0.537, 11.157], [4.837, 8.443, 8.047], [9.84, 7.143, 13.444], [6.283, 1.078, 8.663], [0.777, 1.049, 6.628], [6.402, 7.754, 11.884], [5.702, 6.305, 5.618], [0.668, 0.202, 11.1], [4.505, 6.519, 9.951], [7.134, 6.383, 6.491], [0.753, 10.102, 12.608], [3.78, 4.45, 5.364], [2.109, 9.531, 5.503], [1.842, 8.138, 6.344], [5.511, 2.351, 8.017], [7.511, 8.478, 12.864], [2.535, 3.349, 7.317], [4.111, 5.93, 6.014], [7.913, 3.793, 10.446], [6.579, 3.515, 7.794], [1.44, 0.62, 13.69], [0.458, 1.432, 10.064], [4.11, 4.728, 11.786], [9.13, 8.357, 12.676], [8.358, 8.615, 9.932], [4.159, 5.885, 7.638], [8.142, 3.76, 7.516], [2.794, 3.078, 8.886], [10.04, 3.582, 12.244], [3.328, 5.55, 10.618], [6.268, 2.735, 17.602], [8.94, 2.442, 6.916], [2.239, 0.499, 6.201], [9.228, 8.556, 6.858], [8.087, 7.658, 6.089], [5.133, 6.892, 8.481], [8.111, 5.044, 6.491], [3.501, 2.99, 6.053], [4.367, 2.756, 9.086], [4.866, 2.257, 6.543], [0.044, 2.72, 10.95], [2.849, 6.98, 5.695], [6.444, 4.408, 10.712], [3.508, 9.333, 8.376], [3.264, 0.193, 7.482], [6.653, 6.576, 8.033], [2.259, 8.384, 7.913], [7.03, 7.75, 10.367], [2.196, 6.433, 11.338], [0.626, 4.57, 12.944], [4.455, 9.994, 11.298], [0.204, 7.961, 6.401], [2.558, 4.479, 9.677], [7.709, 2.18, 10.65], [6.145, 6.305, 12.491], [5.048, 8.608, 11.879], [2.234, 6.521, 14.387], [8.663, 4.085, 9.027], [6.913, 0.872, 10.139], [3.624, 9.766, 9.926], [8.802, 4.433, 11.633], [5.69, 4.802, 12.101], [1.87, 1.872, 9.406], [9.518, 2.518, 13.366], [9.102, 10.183, 6.606], [2.8, 1.732, 5.27], [9.939, 0.973, 8.835], [10.323, 8.098, 24.303], [8.614, 0.878, 21.02], [9.502, 3.801, 15.943], [6.823, 2.85, 24.305], [2.012, 8.174, 20.48], [1.576, 4.143, 24.677], [3.323, 1.374, 22.916], [4.546, 8.115, 20.471], [10.321, 9.349, 22.719], [3.323, 2.848, 24.303], [6.696, 1.169, 20.424], [3.361, 8.619, 17.022], [4.763, 1.496, 14.463], [4.959, 3.485, 15.096], [8.573, 1.704, 24.73], [3.323, 6.625, 22.918], [6.824, 6.624, 22.917], [8.571, 9.393, 24.677], [8.573, 5.512, 23.205], [10.459, 6.571, 19.556], [10.324, 6.627, 22.914], [1.572, 1.702, 24.728], [2.84, 1.661, 17.939], [4.71, 5.473, 21.084], [3.83, 9.131, 15.109], [3.233, 6.535, 20.145], [3.323, 8.099, 24.305], [5.073, 1.702, 24.729], [3.171, 1.776, 19.891], [3.2, 6.912, 18.015], [10.322, 1.376, 22.917], [5.634, 2.794, 20.634], [8.134, 6.189, 16.706], [5.074, 6.952, 24.729], [2.847, 4.979, 17.053], [6.822, 9.348, 22.721], [10.322, 4.1, 22.723], [2.573, 0.889, 16.005], [6.661, 7.999, 20.791], [0.007, 1.113, 20.274], [6.824, 8.097, 24.304], [1.497, 0.133, 21.117], [6.751, 2.816, 16.02], [5.069, 4.143, 24.678], [8.57, 4.144, 24.679], [0.965, 5.722, 16.735], [6.823, 1.375, 22.918], [3.04, 3.896, 15.192], [8.575, 6.952, 24.73], [5.073, 0.262, 23.204], [0.443, 2.971, 20.379], [8.695, 5.197, 21.135], [3.323, 4.099, 22.72], [3.876, 3.538, 20.705], [6.374, 5.976, 17.538], [1.572, 0.263, 23.202], [1.313, 8.94, 16.834], [5.073, 5.513, 23.205], [5.072, 9.393, 24.678], [8.572, 0.264, 23.204], [6.823, 4.098, 22.722], [5.089, 0.156, 21.132], [3.338, 9.811, 20.514], [1.571, 9.393, 24.676], [6.804, 9.66, 19.481], [8.547, 8.007, 21.186], [3.323, 9.347, 22.72], [10.323, 2.848, 24.305], [10.408, 8.212, 20.654], [1.572, 5.513, 23.205], [1.572, 6.952, 24.73], [1.838, 3.257, 17.387], [0.795, 0.957, 18.313], [3.378, 0.25, 14.363], [3.498, 10.017, 18.413], [4.642, 2.509, 17.324], [6.645, 10.473, 16.274], [3.364, 4.643, 19.057], [9.583, 4.269, 18.676], [1.229, 6.653, 12.991], [6.955, 1.561, 18.469], [5.55, 8.056, 17.1], [6.785, 6.929, 19.192], [0.932, 2.717, 15.041], [8.718, 8.926, 17.217], [4.866, 5.215, 16.349], [9.669, 9.856, 13.136], [6.921, 9.291, 17.578], [9.797, 0.643, 15.994], [5.941, 3.881, 13.411], [1.682, 5.407, 21.091], [10.043, 9.648, 19.332], [10.295, 4.811, 20.424], [9.707, 5.17, 17.077], [7.879, 1.223, 14.522], [1.403, 8.635, 12.703], [6.561, 4.167, 18.266], [10.398, 9.993, 17.343]]}, "structure_after_r2SCAN": {"cell_angstrom": [10.5, 10.5, 30.0], "elements": "O O Si O O O O O O O Si O O O Si Si O O Si Si O O Si Si O O Si O Si Si O Si Si Si Si Si O Si Si O Si O Si O O O O O Si O O O O O O Si O O O O O O O Si O O Si O O O O O Hf O O Hf O O O O O Hf Hf Hf O Hf O O O O Hf O O O Hf O O Hf Hf O O O O O O O Hf O O O Hf Hf Hf O O O O O O O O Hf O O O Hf Hf Hf O Hf O Hf O O Hf O O O O Hf Hf Hf O O O Nb O O O O O Nb O O O Ac O O O Nb O O O O Nb Nb Ac O O Nb", "tags": "01011101001011010000100101111100011100000000010100001111011111011111100021121221221111222221221111221121121221112112212122112112122221121122122111111111111111111111111111", "positions_angstrom": [[8.918, 8.432, 8.449], [3.506, 0.198, 12.353], [9.775, 1.052, 7.215], [7.978, 10.178, 10.14], [9.428, 8.19, 11.059], [5.719, 0.526, 11.13], [4.837, 8.443, 8.047], [9.866, 7.161, 13.435], [6.283, 1.078, 8.663], [0.777, 1.049, 6.628], [6.382, 7.779, 11.879], [5.702, 6.305, 5.618], [0.645, 0.248, 11.087], [4.502, 6.515, 9.946], [7.134, 6.383, 6.491], [0.734, 10.128, 12.586], [3.78, 4.45, 5.364], [2.109, 9.531, 5.503], [1.842, 8.138, 6.344], [5.511, 2.351, 8.017], [7.508, 8.453, 12.861], [2.535, 3.349, 7.317], [4.111, 5.93, 6.014], [7.9, 3.811, 10.433], [6.579, 3.515, 7.794], [1.435, 0.654, 13.645], [0.462, 1.463, 10.042], [4.105, 4.713, 11.777], [9.125, 8.364, 12.669], [8.351, 8.624, 9.931], [4.159, 5.885, 7.638], [8.142, 3.76, 7.516], [2.794, 3.078, 8.886], [10.069, 3.65, 12.148], [3.323, 5.553, 10.62], [6.094, 3.036, 17.618], [8.94, 2.442, 6.916], [2.239, 0.499, 6.201], [9.228, 8.556, 6.858], [8.087, 7.658, 6.089], [5.133, 6.892, 8.481], [8.111, 5.044, 6.491], [3.501, 2.99, 6.053], [4.367, 2.756, 9.086], [4.866, 2.257, 6.543], [0.068, 2.816, 10.834], [2.849, 6.98, 5.695], [6.429, 4.424, 10.669], [3.508, 9.333, 8.376], [3.264, 0.193, 7.482], [6.653, 6.576, 8.033], [2.259, 8.384, 7.913], [6.99, 7.801, 10.35], [2.213, 6.46, 11.336], [0.632, 4.647, 12.87], [4.454, 10.014, 11.281], [0.204, 7.961, 6.401], [2.556, 4.48, 9.674], [7.702, 2.2, 10.642], [6.117, 6.318, 12.456], [5.027, 8.636, 11.904], [2.244, 6.589, 14.423], [8.663, 4.085, 9.027], [6.931, 0.878, 10.132], [3.622, 9.756, 9.918], [8.794, 4.486, 11.593], [5.691, 4.811, 12.068], [1.89, 1.853, 9.385], [9.563, 2.543, 13.216], [9.102, 10.183, 6.606], [2.8, 1.732, 5.27], [9.939, 0.973, 8.835], [10.211, 8.295, 24.139], [8.513, 1.049, 20.886], [9.233, 3.622, 15.79], [6.71, 3.047, 24.141], [1.891, 8.341, 20.368], [1.463, 4.34, 24.513], [3.21, 1.572, 22.751], [4.445, 8.273, 20.235], [10.209, 9.546, 22.555], [3.21, 3.046, 24.139], [6.587, 1.395, 20.33], [3.275, 8.798, 16.867], [4.786, 1.608, 14.427], [4.851, 3.613, 15.016], [8.461, 1.901, 24.565], [3.21, 6.822, 22.753], [6.712, 6.822, 22.753], [8.459, 9.59, 24.513], [8.461, 5.709, 23.04], [10.361, 6.765, 19.438], [10.211, 6.824, 22.749], [1.459, 1.899, 24.563], [2.726, 1.792, 17.836], [4.571, 5.676, 20.903], [3.808, 9.231, 14.949], [3.087, 6.712, 19.94], [3.211, 8.296, 24.14], [4.96, 1.9, 24.565], [3.019, 1.968, 19.774], [2.99, 7.082, 17.802], [10.21, 1.573, 22.752], [5.442, 2.968, 20.568], [7.88, 6.171, 16.369], [4.961, 7.15, 24.565], [2.652, 5.144, 16.833], [6.71, 9.545, 22.556], [10.21, 4.297, 22.559], [2.571, 0.974, 15.916], [6.568, 8.221, 20.591], [-0.105, 1.28, 20.092], [6.712, 8.294, 24.14], [1.38, 0.322, 20.958], [6.6, 3.15, 16.054], [4.956, 4.34, 24.514], [8.457, 4.342, 24.515], [0.673, 5.679, 16.436], [6.711, 1.572, 22.753], [2.938, 3.983, 15.048], [8.463, 7.149, 24.565], [4.96, 0.459, 23.04], [0.273, 3.161, 20.147], [8.562, 5.378, 20.97], [3.21, 4.296, 22.555], [3.709, 3.751, 20.538], [6.186, 6.187, 17.33], [1.459, 0.46, 23.038], [1.23, 9.045, 16.66], [4.96, 5.71, 23.041], [4.96, 9.59, 24.513], [8.459, 0.461, 23.04], [6.71, 4.295, 22.557], [4.978, 0.32, 20.969], [3.227, 9.967, 20.371], [1.458, 9.59, 24.511], [6.744, 9.904, 19.347], [8.426, 8.133, 21.09], [3.211, 9.544, 22.556], [10.211, 3.046, 24.141], [10.284, 8.394, 20.534], [1.46, 5.71, 23.041], [1.459, 7.149, 24.565], [1.74, 3.383, 17.253], [0.702, 1.056, 18.169], [3.384, 0.366, 14.273], [3.377, 10.168, 18.297], [4.515, 2.68, 17.274], [6.648, 10.636, 16.358], [3.186, 4.846, 18.872], [9.354, 4.516, 18.496], [1.256, 6.712, 12.997], [6.903, 1.937, 18.456], [5.392, 8.205, 16.917], [6.816, 7.352, 18.856], [0.86, 2.752, 14.948], [8.676, 8.938, 17.087], [4.693, 5.382, 16.192], [9.673, 9.854, 13.102], [6.881, 9.309, 17.518], [9.723, 0.715, 15.894], [5.98, 3.891, 13.368], [1.568, 5.56, 20.934], [9.895, 9.804, 19.209], [10.157, 5.001, 20.247], [9.43, 5.127, 16.776], [7.786, 1.592, 14.588], [1.426, 8.672, 12.657], [6.256, 4.489, 18.29], [10.301, 10.055, 17.204]]}, "run_times": ["melt and quench of 2 cells with the learned potential PET-MAD, 64 runs (170 atoms): 3,037 to 6,193 s each on 4 vCPUs (AMD EPYC, Intel Xeon).", "r²SCAN relaxation, 128 runs (170 atoms): 350 to 2,711 s each on 16 vCPUs (AMD EPYC, Intel Xeon).", "HSE06 single point, 4 runs (170 atoms): 1,071 to 3,193 s each on 16 vCPUs (AMD EPYC, Intel Xeon)."]}